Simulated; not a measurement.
{"formula": "C16H14F2O3S", "space_group": "P1", "property": "band gap", "method": {"name": "HSE06, without phonons or spin–orbit coupling, but for the values that name the coupling", "program": "dft", "known_error": ""}, "notes": ["Coordinates of k are in the reciprocal axes of the conventional cell."], "values": {"band_gap_eV": 3.97, "gap_type": "indirect, but nearly direct", "valence_top_at": "zone-boundary point k = (0, 0.5, 0)", "conduction_bottom_at": "zone-boundary point k = (0, 0.5, −0.5)", "least_direct_gap_eV": 4.0, "least_direct_gap_at": "zone-boundary point k = (0, 0.5, −0.5)", "band_gap_with_spin_orbit_eV": 3.97}, "structure": {"cell": {"a": 7.841, "b": 8.449, "c": 11.109, "alpha": 90.04, "beta": 81.22, "gamma": 69.42}, "sites": [["C", "1a", 0, 0, 0], ["C", "1a", 0.0005, 0.0331, 0.1341], ["C", "1a", 0.0233, 0.9012, 0.7531], ["C", "1a", 0.0319, 0.7106, 0.4165], ["C", "1a", 0.0703, 0.8303, 0.958], ["C", "1a", 0.0569, 0.5108, 0.6106], ["C", "1a", 0.0864, 0.7807, 0.8362], ["C", "1a", 0.2047, 0.618, 0.4454], ["C", "1a", 0.2187, 0.5157, 0.5435], ["C", "1a", 0.2188, 0.0676, 0.4785], ["C", "1a", 0.3163, 0.8855, 0.1535], ["C", "1a", 0.3205, 0.413, 0.0924], ["C", "1a", 0.3384, 0.3219, 0.1964], ["C", "1a", 0.4407, 0.1501, 0.8134], ["C", "1a", 0.4457, 0.1029, 0.6925], ["C", "1a", 0.479, 0.4222, 0.024], ["C", "1a", 0.51, 0.2463, 0.2325], ["C", "1a", 0.5098, 0.8842, 0.5213], ["C", "1a", 0.5162, 0.0298, 0.8939], ["C", "1a", 0.5212, 0.9344, 0.6497], ["C", "1a", 0.5951, 0.8623, 0.85], ["C", "1a", 0.5971, 0.8115, 0.7306], ["C", "1a", 0.6528, 0.343, 0.0548], ["C", "1a", 0.6685, 0.2569, 0.163], ["C", "1a", 0.6931, 0.8012, 0.4348], ["C", "1a", 0.77, 0.275, 0.4171], ["C", "1a", 0.7631, 0.6694, 0.2339], ["C", "1a", 0.8531, 0.1881, 0.2067], ["C", "1a", 0.869, 0.7034, 0.4829], ["C", "1a", 0.8827, 0.6016, 0.5836], ["C", "1a", 0.9394, 0.1228, 0.9154], ["C", "1a", 0.9481, 0.0694, 0.7954], ["H", "1a", 0.021, 0.795, 0.3423], ["H", "1a", 0.0281, 0.8677, 0.6581], ["H", "1a", 0.1128, 0.7344, 0.023], ["H", "1a", 0.1458, 0.6475, 0.8073], ["H", "1a", 0.1635, 0.1702, 0.4199], ["H", "1a", 0.1577, 0.1101, 0.5735], ["H", "1a", 0.1821, 0.96, 0.4528], ["H", "1a", 0.189, 0.4669, 0.0613], ["H", "1a", 0.2168, 0.3082, 0.249], ["H", "1a", 0.2746, 0.8002, 0.2161], ["H", "1a", 0.3292, 0.6273, 0.393], ["H", "1a", 0.3504, 0.4486, 0.5713], ["H", "1a", 0.3638, 0.8223, 0.0621], ["H", "1a", 0.3755, 0.2822, 0.8446], ["H", "1a", 0.3876, 0.1973, 0.6302], ["H", "1a", 0.4291, 0.9121, 0.1848], ["H", "1a", 0.4394, 0.7924, 0.5276], ["H", "1a", 0.5205, 0.1785, 0.3153], ["H", "1a", 0.5141, 0.0631, 0.9884], ["H", "1a", 0.6348, 0.3657, 0.406], ["H", "1a", 0.7069, 0.6028, 0.176], ["H", "1a", 0.7199, 0.9056, 0.3864], ["H", "1a", 0.7594, 0.2221, 0.5061], ["H", "1a", 0.7583, 0.7897, 0.1942], ["H", "1a", 0.866, 0.3439, 0.4119], ["H", "1a", 0.9119, 0.2885, 0.2014], ["H", "1a", 0.9075, 0.5909, 0.236], ["H", "1a", 0.9822, 0.9231, 0.1793], ["O", "1a", 0.1712, 0.0432, 0.1551], ["O", "1a", 0.4128, 0.0256, 0.4586], ["O", "1a", 0.5603, 0.5497, 0.6176], ["O", "1a", 0.6523, 0.6969, 0.3503], ["O", "1a", 0.8351, 0.1372, 0.3281], ["O", "1a", 0.9756, 0.3929, 0.0183], ["S", "1a", 0.6892, 0.5885, 0.6885], ["S", "1a", 0.8484, 0.3484, 0.9491], ["F", "1a", 0.071, 0.4174, 0.7095], ["F", "1a", 0.4627, 0.5075, 0.921], ["F", "1a", 0.6737, 0.7445, 0.9263], ["F", "1a", 0.877, 0.1859, 0.7164]], "relaxed_in": "r²SCAN+rVV10", "starting_structure": "a measured one from the Crystallography Open Database"}, "ground_state": {"method": "r²SCAN+rVV10", "program": "dft", "energy_above_hull_meV_per_atom": 297, "band_gap_eV": 2.94, "magnetic_order": "none"}, "notes_on_the_results": {"notes": ["At their nearest, the two edges' k-points lie 0.29 Å⁻¹ apart.", "Spin–orbit coupling doesn't change the gap in r²SCAN on this structure, and so is taken not to change HSE06's.", "The remaining notes are on the crystal's structure and ground state.", "Its volume ends 6% smaller than in the measured structure from which it began. The calculation leaves out thermal and zero-point expansion."]}, "run_times": {"this_property": ["HSE06 single point with band energies (72 atoms, 18 k-points, bands at 6 k-points): 65 s on 32 vCPUs (Intel Xeon).", "r²SCAN single point, 2 runs (72 atoms): 29 s (18 k-points) and 51 s (60 k-points) on 16 vCPUs (Intel Xeon).", "r²SCAN single point with band energies, 2 runs (72 atoms, 18 k-points): 30 s (bands at 22 k-points) and 76 s (bands at 65 k-points) on 16 vCPUs (Intel Xeon).", "r²SCAN+SOC single point with band energies (72 atoms, 18 k-points, with a search for the band edges over many further k-points): 4.8 min on 16 vCPUs (Intel Xeon).", "Together these used 2.7 vCPU-hours.", "Of these, the runs added for a study of the band edges with spin–orbit coupling (methods run: r²SCAN, r²SCAN+SOC) used 2.1 vCPU-hours.", "A calculation may also rest on runs that weren't added for it."]}}